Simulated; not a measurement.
{"reaction": "[Fe(H₂O)₆]³⁺ + C₅H₇O₂⁻ ⇌ [Fe(C₅H₇O₂)(H₂O)₄]²⁺ + 2 H₂O", "what": "Binding of C₅H₇O₂⁻, to give Fe(III) with 1 × acetylacetonate, at a net charge of +2", "ligand": {"name": "acetylacetonate", "as_a_neutral_molecule": "C₅H₈O₂", "SMILES_without_its_movable_protons,_and_with_its_donors_numbered": "CC(=[O:1])[CH-:3]C(C)=[O:2]"}, "about": "An equilibrium in water at 25 °C and infinite dilution, of the sort that decides what wet etches, cleans and polishes dissolve and keep in solution. A complex here has one central atom, and is given in its lowest form found, with whatever number of bound waters that has. Ions and ligands are crossed to fill series, so many of these species would really precipitate, polymerise or react further, or form too slowly to be seen, and none of that is considered.", "series": ["Binding of C₅H₇O₂⁻, to give M(III) with 1 × acetylacetonate, at a net charge of +2", "Binding of L, with a charge of −1, to give Fe(III) with 1 × L, at a net charge of +2", "Binding of C₅H₇O₂⁻, to give Fe(III) with n × acetylacetonate, at a net charge of +3 − n"], "method": {"solvent": "There are two models of the water, both inside a continuum. The fuller one gives each solute 12 explicit outer waters, beyond any that are bound to its centre. The other has no outer waters. The continuum has no hydrogen bonds, and hydrates small or highly charged ions too weakly, so without outer waters a reaction that neutralises charge is often too favourable by many powers of ten.", "structures": "The learned potential OrbMol-v2, with a cheap continuum and corrections from DFT, searched the number of bound waters, the donors, the protons' places, the shape and the conformation. The lowest forms were then relaxed in B3LYP-D4 by PySCF, in C-PCM water with SMD's radii, with def2-SVP on H to F, def2-TZVP on heavier atoms (less the main groups' f functions), and diffuse functions on N, chalcogens and halogens. They were ranked by their free energy in ωB97M-V, the main method, less 8 kJ/mol for each bound water, which is our estimate of its gain from outer waters. The lowest was given outer waters, as were any close second and any likely form with one or two more bound waters, which may last only among outer ones. The lowest of those was then taken, by that method and the potential's vibrations, or by DFT's own where those were in doubt. It's used in every method. The model with no outer waters uses the form from which that cluster was begun, which needn't be its own lowest. Except under its clusters, a species is described below as it is with no outer waters.", "outer_waters": "The learned potential searched about 250 arrangements of the outer waters on that form, and B3LYP-D4 relaxed the whole of the likeliest cluster in which the solute keeps its protons and ligands. Its vibrations are from one-sided differences of DFT's forces, less the potential's estimate of their anharmonic error. A solute X has the chemical potential of X(H₂O)₁₂, less that of (H₂O)₁₂ at a twelfth of the liquid's concentration. One minimum so stands for the liquid's many arrangements. Bound waters may come off as it relaxes, which leaves more than 12 outer ones, and those further ones are subtracted at water's own chemical potential. The solute's conformation isn't searched again among the waters, so it may keep an inner hydrogen bond that they would really open. A free ligand, or an ion with only water's ligands, usually has the mean of two or three independent searches. Any CCSD(T) value with outer waters is ωB97M-V's, plus what CCSD(T) changes in the reaction without them, in which each proton is for this counted as H₃O⁺ less H₂O. There is none if a species has another form among the waters.", "free_energies": "All methods share the terms for nuclear motion: a rigid rotor with B3LYP-D4's unscaled harmonic vibrations, from differences of its forces, with Grimme's free-rotor entropy for modes under about 100 cm⁻¹. Small imaginary wavenumbers, which waters' nearly free turns often give, count as real. The terms include the spin's multiplicity and the symmetry number, which for a complex and its clusters is that of its donors on the nearest ideal polyhedron, halved if it's chiral and its ligand isn't. A linear complex has the whole molecule's, if that is larger. Other forms, conformers and orbital degeneracy aren't counted. Solutes are at 1 mol/L, and water is the pure liquid.", "stand_ins": "So it searched again, with a closed-shell element standing in for the centre, for the forms of [Fe(C₅H₇O₂)(H₂O)₄]²⁺. DFT relaxed both results with the real element, and the second was taken if it was clearly lower or a new form.", "energies": "Final energies are single points by PySCF, in the def2-TZVPD basis with density fitting, in SMD's continuum of water at 25 °C, with SMD18's radii for Br and I and at least 2 Å for each metal. Elements past Kr have def2's scalar-relativistic core potentials, and there is no other relativity, no spin–orbit coupling and no counterpoise correction. The second continuum is C-PCM, with 1.2 times the van der Waals radii (1.32 Å for H, and at least 2.4 Å for metals) and no surface tensions. The values in a vacuum are on the same structures. There most ions with two or more negative charges don't bind their last electrons, which only the basis holds in. Open shells are unrestricted. Several fillings of the centre's open shell were tried where its levels lie close.", "water": "With outer waters, a water molecule's chemical potential is the step from (H₂O)₁₂ to (H₂O)₁₃, by the means of about 16 searches of each. Without them, it's that of one molecule in the continuum, at 55.34 mol/L.", "properties": "Charges, spins and Wiberg's bond orders are of ωB97M-V's orbitals in SMD, in intrinsic atomic orbitals that are built on the free atoms' Hartree–Fock orbitals. The frontier levels are that calculation's too, where the lowest empty one is often a diffuse state, and the dipole is about the centre of mass.", "tests": "Of 464 species that were searched again with twice the starts, 13 came out over 14 kJ/mol lower with outer waters, which is 2.5 powers of ten in a constant, and 13 as much higher. The largest fall was 25 kJ/mol. Of 925 searches of outer waters on ions that had several, 1 ended over 25 kJ/mol above their middle one, or the lower of two. Such a stray is left out, but wouldn't be noticed in a complex with a ligand, which nearly always has only one. In 189 reactions with no outer waters, ωB97M-V/def2-QZVPPD was 2.9 kJ/mol from the main method on average (4.2% of their free energies' mean size). In 189 reactions with no outer waters, ωB97M-V by Psi4 was 0.9 kJ/mol from the main method on average (1.3% of their free energies' mean size).", "runs": "The runs below include those on rival forms, whose warnings needn't apply to the forms that are used."}, "results": [{"model": "with 12 outer waters", "equation": "[Fe(H₂O)₆]³⁺ + C₅H₇O₂⁻ ⇌ [Fe(C₅H₇O₂)(H₂O)₄]²⁺ + 2 H₂O", "known_error": "Against 553 binding constants that were measured, or follow from measured constants, ωB97M-V's values with 12 outer waters were 2.5 powers of ten off on average (50% of their mean size), with a mean error of +1.8. The other methods' average misses were: PBE0-D3(BJ) 3.3, r²SCAN-D4 2.9, CCSD(T) 2.5 (on 131). Between like-charged cases that differ only in the ion or the ligand, the 2741 changes were off by 67% of their measured mean size, and 92% of the 1754 of a power of ten or more had the right sign. Within one oxidation state, the 2708 changes were off by 67% of their measured mean size, and 92% of the 1736 of a power of ten or more had the right sign. The check of ωB97M-V, whose marks were 2 powers of ten, 50% and 85%, was missed. For the 172 with a ligand that we class, like this one, as binding by two donors, the mean error was +2.3, with a standard deviation of 1.8. For the 51 with this case's charges, the mean error was +0.3, with a standard deviation of 2.1. For the 19 with this ion, the mean error was +2.4, with a standard deviation of 4.2. For the 27 with this ligand, the mean error was +2.8, with a standard deviation of 1.5.", "scatter": "Independent searches of one solute's outer waters scatter by about 6 kJ/mol, which here is a standard deviation of about 1.3 in the value.", "log₁₀ K of binding": {"ωB97M-V": 13.9, "PBE0-D3(BJ)": 15.2, "r²SCAN-D4": 15.2}, "agreement": "The 3 methods agree in sign, and span 1.3, or 9% of ωB97M-V's value. They share the structures and the model of the water, whose errors aren't in that spread."}, {"model": "with no outer waters", "equation": "[Fe(H₂O)₆]³⁺ + C₅H₇O₂⁻ ⇌ [Fe(C₅H₇O₂)(H₂O)₄]²⁺ + 2 H₂O", "known_error": "Against 553 binding constants that were measured, or follow from measured constants, ωB97M-V's values with no outer waters were 9.3 powers of ten off on average (185% of their mean size), with a mean error of +9.3. The other methods' average misses were: PBE0-D3(BJ) 10.0, r²SCAN-D4 10.1, LC-ωPBE-D3(BJ) 10.4, CCSD(T) 9.1 (on 188). Between like-charged cases that differ only in the ion or the ligand, the 2741 changes were off by 121% of their measured mean size, and 93% of the 1754 of a power of ten or more had the right sign. Within one oxidation state, the 2708 changes were off by 120% of their measured mean size, and 93% of the 1736 of a power of ten or more had the right sign. The check of ωB97M-V, whose marks were 2 powers of ten, 50% and 85%, was missed. For the 172 with a ligand that we class, like this one, as binding by two donors, the mean error was +9.8, with a standard deviation of 4.6. For the 51 with this case's charges, the mean error was +10.5, with a standard deviation of 5.4. For the 19 with this ion, the mean error was +18.2, with a standard deviation of 9.7. For the 27 with this ligand, the mean error was +10.1, with a standard deviation of 3.0.", "log₁₀ K of binding": {"ωB97M-V": 26.8, "PBE0-D3(BJ)": 27.7, "r²SCAN-D4": 28.8, "LC-ωPBE-D3(BJ)": 27.8}, "agreement": "The 4 methods agree in sign, and span 2.0, or 7% of ωB97M-V's value. They share the structures and the model of the water, whose errors aren't in that spread.", "in_another_continuum": {"ωB97M-V in C-PCM": 35.9}}], "free_energy's_parts_kJ_per_mol": {"ωB97M-V energy in a vacuum": -1427.9, "ωB97M-V SMD solvation": 1287.0, "B3LYP-D4 nuclear motion, with spin and symmetry": -12.1, "total with no outer waters": -153.0, "ωB97M-V change to the model with outer waters": 73.9, "total with 12 outer waters": -79.1}, "species": [{"species": "[Fe(H₂O)₆]³⁺", "spin": "sextet", "spins_tried": ["sextet"], "ωB97M-V_⟨S²⟩": 8.754, "coordination_number": 6, "shape": "octahedral", "bonds_to_the_centre": [{"donor": "H₂O", "B3LYP-D4_lengths_Å": [2.031, 2.032, 2.033, 2.034, 2.035, 2.036], "ωB97M-V_bond_orders": [0.27, 0.26, 0.27, 0.27, 0.27, 0.27]}], "ωB97M-V_charges_e": {"Fe": 2.03, "H₂O, on average": 0.16}, "ωB97M-V_spin_on_the_centre": 4.42, "most_positive_proton": {"on": "O", "ωB97M-V_charge_e": 0.46, "B3LYP-D4_bond_length_Å": 0.974}, "ωB97M-V_levels_eV": {"highest filled": -12.939, "lowest empty": -2.692}, "ωB97M-V_dipole_D": 3.85, "ωB97M-V_SMD_solvation_energy_kJ_per_mol": -1959.8, "B3LYP-D4_zero_point_energy_kJ_per_mol": 389.2, "symmetry_number": 24, "searched": {"relaxations by the learned potential": 264, "constitutions ranked by DFT": 7, "forms that DFT began to relax": 4}, "its_clusters_with_outer_waters": [{"hydrogen_bonds_given_to_the_outer_waters": 12, "hydrogen_bonds_taken_from_them": 2, "ωB97M-V_charge_on_them_e": 1.03, "B3LYP-D4_bonds_to_the_centre_Å": {"H₂O": [2.023, 2.024, 2.038, 2.044, 2.055, 2.057]}, "ωB97M-V_chemical_potential_less_that_with_no_outer_waters_kJ_per_mol": -102.1}, {"hydrogen_bonds_given_to_the_outer_waters": 12, "hydrogen_bonds_taken_from_them": 1, "ωB97M-V_charge_on_them_e": 1.04, "B3LYP-D4_bonds_to_the_centre_Å": {"H₂O": [2.01, 2.022, 2.025, 2.03, 2.066, 2.083]}, "ωB97M-V_chemical_potential_less_that_with_no_outer_waters_kJ_per_mol": -101.3}, {"hydrogen_bonds_given_to_the_outer_waters": 12, "hydrogen_bonds_taken_from_them": 1, "ωB97M-V_charge_on_them_e": 1.06, "B3LYP-D4_bonds_to_the_centre_Å": {"H₂O": [2.021, 2.022, 2.025, 2.046, 2.066, 2.074]}, "ωB97M-V_chemical_potential_less_that_with_no_outer_waters_kJ_per_mol": -102.6}]}, {"species": "C₅H₇O₂⁻", "spin": "singlet", "ωB97M-V_most_negative_donor's_charge_e": -0.73, "ωB97M-V_levels_eV": {"highest filled": -7.917, "lowest empty": 1.159}, "ωB97M-V_dipole_D": 3.38, "ωB97M-V_SMD_solvation_energy_kJ_per_mol": -252.1, "B3LYP-D4_zero_point_energy_kJ_per_mol": 285.4, "symmetry_number": 1, "searched": {"relaxations by the learned potential": 176, "constitutions ranked by DFT": 1, "forms that DFT began to relax": 3}, "its_clusters_with_outer_waters": [{"hydrogen_bonds_given_to_the_outer_waters": 0, "hydrogen_bonds_taken_from_them": 6, "ωB97M-V_charge_on_them_e": -0.41, "ωB97M-V_chemical_potential_less_that_with_no_outer_waters_kJ_per_mol": -14.3}, {"hydrogen_bonds_given_to_the_outer_waters": 0, "hydrogen_bonds_taken_from_them": 5, "ωB97M-V_charge_on_them_e": -0.37, "ωB97M-V_chemical_potential_less_that_with_no_outer_waters_kJ_per_mol": -11.1}, {"hydrogen_bonds_given_to_the_outer_waters": 0, "hydrogen_bonds_taken_from_them": 5, "ωB97M-V_charge_on_them_e": -0.37, "ωB97M-V_chemical_potential_less_that_with_no_outer_waters_kJ_per_mol": -7.1}]}, {"species": "[Fe(C₅H₇O₂)(H₂O)₄]²⁺", "spin": "sextet", "spins_tried": ["sextet"], "ωB97M-V_⟨S²⟩": 8.756, "coordination_number": 6, "shape": "octahedral", "opposite_each_other": ["H₂O and H₂O", "H₂O and carbonyl O of C₅H₇O₂", "H₂O and carbonyl O of C₅H₇O₂"], "bonds_to_the_centre": [{"donor": "carbonyl O of C₅H₇O₂", "B3LYP-D4_lengths_Å": [1.928, 1.95], "ωB97M-V_bond_orders": [0.42, 0.39]}, {"donor": "H₂O", "B3LYP-D4_lengths_Å": [2.088, 2.089, 2.097, 2.105], "ωB97M-V_bond_orders": [0.23, 0.23, 0.2, 0.2]}], "ωB97M-V_charges_e": {"Fe": 1.94, "C₅H₇O₂": -0.45, "H₂O, on average": 0.13}, "ωB97M-V_spin_on_the_centre": 4.33, "most_positive_proton": {"on": "O", "ωB97M-V_charge_e": 0.449, "B3LYP-D4_bond_length_Å": 0.973}, "ωB97M-V_levels_eV": {"highest filled": -9.493, "lowest empty": -1.956}, "ωB97M-V_dipole_D": 13.13, "ωB97M-V_SMD_solvation_energy_kJ_per_mol": -863.3, "B3LYP-D4_zero_point_energy_kJ_per_mol": 552.6, "symmetry_number": 2, "searched": {"relaxations by the learned potential": 880, "constitutions ranked by DFT": 82, "forms that DFT began to relax": 15}, "B3LYP-D4_harmonic_wavenumbers_cm⁻¹": "34 51 71 82 86 96 103 120 134 144 149 157 161 169 187 202 214 233 260 268 304 323 352 361 398 410 422 426 458 466 554 564 618 622 648 660 666 679 819 961 966 1026 1027 1034 1043 1208 1304 1328 1352 1356 1416 1417 1430 1434 1537 1558 1569 1573 1580 1584 3037 3038 3113 3113 3168 3168 3236 3722 3724 3728 3735 3800 3801 3805 3814", "B3LYP-D4_atoms_Å": "Fe 0.000 0.000 0.000; C 4.043 1.293 -0.515; C 2.823 0.832 0.219; O 1.788 0.592 -0.505; C 2.835 0.679 1.618; C 1.732 0.247 2.368; C 1.811 0.099 3.854; O 0.595 -0.047 1.834; H 4.320 0.533 -1.263; H 3.801 2.217 -1.067; H 4.887 1.475 0.161; H 3.758 0.906 2.149; H 1.566 -0.942 4.125; H 2.803 0.360 4.241; H 1.047 0.742 4.320; O -0.504 0.105 -2.033; O 0.435 -2.021 -0.300; O -0.747 1.938 0.227; O -1.951 -0.650 0.447; H -1.443 0.219 -2.260; H -0.007 0.730 -2.588; H -0.216 -2.555 -0.789; H 0.666 -2.529 0.497; H -1.617 2.141 -0.158; H -0.762 2.280 1.137; H -2.252 -1.499 0.081; H -2.686 -0.022 0.336", "its_clusters_with_outer_waters": [{"hydrogen_bonds_given_to_the_outer_waters": 8, "hydrogen_bonds_taken_from_them": 3, "ωB97M-V_charge_on_them_e": 0.6, "B3LYP-D4_bonds_to_the_centre_Å": {"carbonyl O of C₅H₇O₂": [1.991, 1.999], "H₂O": [2.046, 2.054, 2.06, 2.063]}, "ωB97M-V_chemical_potential_less_that_with_no_outer_waters_kJ_per_mol": -57.0}], "the_first_cluster's_B3LYP-D4_atoms_Å": "Fe 0.000 0.000 0.000; C 4.070 1.378 -0.215; C 2.812 0.858 0.412; O 1.765 0.878 -0.334; C 2.809 0.406 1.743; C 1.665 0.014 2.453; C 1.752 -0.327 3.909; O 0.487 -0.053 1.930; H 4.291 0.785 -1.117; H 3.904 2.416 -0.544; H 4.923 1.341 0.472; H 3.752 0.433 2.286; H 1.306 -1.320 4.075; H 2.786 -0.314 4.275; H 1.152 0.398 4.483; O -0.409 0.029 -2.022; O 0.854 -1.857 -0.208; O -0.880 1.846 0.256; O -1.798 -0.931 0.294; H -1.368 0.280 -2.201; H 0.139 0.697 -2.503; H 0.529 -2.410 -0.977; H 0.763 -2.438 0.605; H -1.092 2.386 -0.552; H -1.618 1.954 0.914; H -1.861 -1.528 1.099; H -2.639 -0.379 0.261; O -2.090 -2.519 2.375; H -2.255 -1.812 3.031; H -2.958 -2.886 2.066; O -4.262 -3.461 1.039; H -4.920 -2.733 0.998; H -3.798 -3.417 0.176; O -3.998 0.483 0.116; H -3.826 1.125 0.841; H -4.763 -0.072 0.396; O -1.781 -0.010 3.576; H -1.529 0.163 4.496; H -0.934 -0.045 3.075; O 0.498 -3.340 1.963; H -0.448 -3.155 2.169; H 0.546 -4.294 1.799; O -1.256 3.207 -2.035; H -1.327 4.173 -2.007; H -0.372 3.004 -2.417; O -6.013 -1.249 0.899; H -6.436 -1.024 1.743; H -6.747 -1.343 0.271; O -2.870 0.928 -2.411; H -3.349 0.799 -1.563; H -2.539 1.849 -2.373; O 1.173 2.103 -2.762; H 1.814 2.194 -3.483; H 1.683 1.854 -1.961; O -2.681 -2.997 -1.348; H -2.364 -2.189 -0.884; H -3.252 -2.673 -2.061; O -0.068 -3.434 -2.151; H 0.074 -3.070 -3.038; H -1.039 -3.360 -1.993; O -2.849 1.989 2.080; H -3.022 2.816 2.554; H -2.529 1.334 2.752"}], "run_times": ["a search by a learned potential (OrbMol-v2, with a cheap continuum), with single points by B3LYP-D4 in C-PCM water in PySCF, 3 runs (3 to 22 atoms): 18 to 142 s each on 8 vCPUs (AMD EPYC, Intel Xeon).", "relaxation of the likeliest forms by B3LYP-D4 in C-PCM water, in PySCF (22 atoms): 554 s on 8 vCPUs (AMD EPYC).", "a search by a learned potential (OrbMol-v2, with a cheap continuum), with single points and forces by B3LYP-D4 in C-PCM water in PySCF (22 atoms): 166 s on 8 vCPUs (AMD EPYC).", "relaxation of the likeliest forms by B3LYP-D4 in C-PCM water, in PySCF, 2 runs (3 to 14 atoms): 17 to 129 s each on 4 vCPUs (AMD EPYC).", "vibrations by B3LYP-D4 in C-PCM water, in PySCF, 2 runs (3 to 14 atoms): 5 to 218 s each on 4 vCPUs (AMD EPYC).", "def2-TZVPD single points in PySCF, in four functionals in SMD water, and in ωB97M-V also in C-PCM and a vacuum, 9 runs (3 to 27 atoms): 11 to 1,645 s each on 4 vCPUs (AMD EPYC, Intel Xeon).", "vibrations by B3LYP-D4 in C-PCM water, in PySCF, 2 runs (19 to 27 atoms): 302 to 1,260 s each on 16 vCPUs (AMD EPYC).", "a search of outer waters by a learned potential (OrbMol-v2, with a cheap continuum), 7 runs (50 to 63 atoms): 899 to 1,542 s each on 32 vCPUs (AMD EPYC).", "relaxation with outer waters by B3LYP-D4 in C-PCM water, in PySCF, 6 runs (50 to 55 atoms): 524 to 1,444 s each on 16 vCPUs (AMD EPYC, Intel Xeon).", "vibrations with outer waters by B3LYP-D4 in C-PCM water, in PySCF, 20 runs (50 to 63 atoms): 952 to 2,502 s each on 32 vCPUs (AMD EPYC, Intel Xeon).", "def2-TZVPD single points in PySCF, in three functionals in SMD water, 6 runs (50 to 55 atoms): 1,127 to 1,897 s each on 16 vCPUs (AMD EPYC).", "a search by a learned potential (OrbMol-v2, with a cheap continuum), with single points by B3LYP-D4 in C-PCM water in PySCF (33 atoms): 1,343 s on 16 vCPUs (AMD EPYC).", "relaxation of the likeliest forms by B3LYP-D4 in C-PCM water, in PySCF, 2 runs (27 to 30 atoms): 1,129 to 1,674 s each on 16 vCPUs (AMD EPYC).", "a search by a learned potential (OrbMol-v2, with a cheap continuum), with single points and forces by B3LYP-D4 in C-PCM water in PySCF, 2 runs (30 atoms): 683 to 883 s each on 16 vCPUs (AMD EPYC).", "a search by a learned potential (OrbMol-v2, with a cheap continuum and a closed-shell stand-in for the centre), with single points and forces by B3LYP-D4 in C-PCM water in PySCF (30 atoms): 793 s on 16 vCPUs (AMD EPYC).", "def2-TZVPD single points in PySCF, in four functionals in SMD water, and in ωB97M-V also in C-PCM and a vacuum (30 atoms): 1,184 s on 8 vCPUs (AMD EPYC).", "relaxation with outer waters by B3LYP-D4 in C-PCM water, in PySCF (63 atoms): 912 s on 32 vCPUs (AMD EPYC).", "def2-TZVPD single points in PySCF, in three functionals in SMD water (63 atoms): 1,877 s on 32 vCPUs (AMD EPYC)."]}